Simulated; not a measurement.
{"formula": "Y2Ni4Al3", "space_group": "Cmce", "property": "plasma frequency and Fermi velocity", "method": {"name": "r²SCAN", "program": "The DFT code and BoltzTraP2 26.3.1", "known_error": "In our tests on 28 metals, its plasma frequencies missed the measured ones by 13% in the median and were mostly too high, most of all in the magnets Fe and FeSn, at 1.7 and 2.6 times the measured."}, "notes": ["BoltzTraP2 interpolated the bands from 2290 irreducible k-points. The sums over the Fermi surface are at 300 K, without spin–orbit coupling. The plasma frequency is Drude's, unscreened. All electrons are taken to have one mean free path λ, which isn't calculated. Correlations that make electrons heavier are left out."], "structure": {"cell": {"a": 5.408, "b": 15.11, "c": 6.906}, "sites": [["Y", "8f", 0, 0.1048, 0.4151], ["Ni", "8e", 0.25, 0.4285, 0.25], ["Ni", "8f", 0, 0.1717, 0.0103], ["Al", "4a", 0, 0, 0], ["Al", "8e", 0.25, 0.2663, 0.25]], "relaxed_in": "r²SCAN", "starting_structure": "a calculated one from the Alexandria database"}, "values": {"plasma_frequency_eV": 3.27, "rms_fermi_velocity_1e5_m_per_s": 3.43, "resistivity_times_mean_free_path_1e-16_ohm_m2": 16.6, "lowest_plasma_frequency_eV": 2.94, "highest_plasma_frequency_eV": 3.65, "resistivity_times_mean_free_path_along_best_axis_1e-16_ohm_m2": 14.0, "resistivity_times_mean_free_path_along_worst_axis_1e-16_ohm_m2": 20.0}, "ground_state": {"method": "r²SCAN", "program": "dft", "energy_above_hull_meV_per_atom": 51, "magnetic_order": "none"}, "notes_on_the_results": {"notes": ["The plasma frequency is 3.65 eV along b, 3.19 along c and 2.94 along a, with a root mean square of 3.27. On their own k-mesh, these sums have 0.55 states per eV and atom at the Fermi level.", "The resistivity times λ is 14.0 × 10⁻¹⁶ Ω m² along b, 17.0 along c and 20.0 along a, with a harmonic mean of 16.6."]}, "run_times": {"this_property": ["r²SCAN single point with band energies, 2 runs (18 atoms, 160 k-points): 24 s (bands at 60 k-points) and 32 s (bands at 136 k-points) on 4 vCPUs (Intel Xeon 6975P-C).", "BoltzTraP2, band interpolation and Boltzmann transport, 5 runs (18 atoms, 8 bands): from 3 s (60 irreducible k-points) to 27 s (2,290 irreducible k-points) on 4 vCPUs, summing to 42 s.", "r²SCAN single point with band energies, 7 runs (18 atoms, 160 k-points): from 61 s (bands at 320 k-points) to 1.7 min (bands at 335 k-points) on 4 vCPUs, summing to 8.8 min.", "r²SCAN single point with band energies, 2 runs (18 atoms, 160 k-points): 27 s (bands at 764 k-points) and 57 s (bands at 763 k-points) on 16 vCPUs.", "r²SCAN single point with band energies (18 atoms, 160 k-points, bands at 763 k-points): 4 s on one H100 GPU.", "Together these used 64 vCPU-minutes and 4 s of an H100."]}}